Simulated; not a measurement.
{"material": "amorphous Si₄₃C₃₆H₂₁ at 2.448 g/cm³", "nominal_atomic_percent": {"C": 36.0, "H": 21.0, "Si": 43.0}, "how_its_cells_were_made": "Learned potentials (NEPs) cooled 6 melts of about 114 atoms (starting temperature 3400 to 3800 K) at 31 to 130 K/ps, at the stated density. Of several coolings of each, the amorphous one of lowest energy was annealed by the learned potential PET-MAD. The amorphous ones were 6 from the NEP fitted to PBEsol. VASP, in r²SCAN+rVV10 without spin, then relaxed each glass's atoms at 0 K. Springs hindered gas molecules from forming while it was hot. The density is an input. So fast a quench leaves far more dangling bonds than a real film has, and the composition may really crystallise or unmix.", "cell": "Number 5 of 6. One cell's values scatter about the glass's.", "atoms_in_the_cell": {"C": 41, "H": 24, "Si": 49}, "structure": {"method": "A learned potential's quench, last relaxed in r²SCAN+rVV10 by our DFT code.", "cubic_cell_side_angstrom": 10.869, "positions_angstrom": {"C": [[0.69, 4.62, 4.23], [2.43, 3.22, 6.51], [7.36, 9.31, 8.42], [8.17, 1.33, 4.1], [6.26, 6.94, 9.71], [4.44, 7.63, 1.23], [5.29, 7.59, 6.74], [10.27, 6.47, 2.46], [5.76, 0.33, 3.49], [0.05, 4.81, 0.1], [3.57, 3.45, 3.73], [7.11, 1.8, 0.88], [6.39, 3.22, 2.93], [7.17, 5.24, 7.16], [5.35, 5.86, 2.97], [4.33, 1.43, 1.17], [1.59, 2.58, 1.94], [4.5, 9.96, 9.63], [2.28, 3.86, 9.62], [2.38, 5.24, 1.59], [3.1, 0.85, 4.31], [4.09, 1.97, 8.84], [9.16, 6.7, 8.44], [7.99, 4.05, 9.89], [9.56, 3.3, 2.17], [6.38, 9.86, 0.51], [4.61, 4.8, 7.9], [6.94, 1.1, 8.7], [4.38, 8.63, 3.94], [7.46, 8.08, 2.69], [5.46, 2.39, 5.98], [4.83, 10.47, 6.67], [7.4, 9.43, 5.47], [5.07, 4.42, 0.2], [3.18, 5.99, 5.28], [9.75, 8.37, 4.78], [7.8, 5.43, 1.27], [9.48, 0.25, 6.75], [0.2, 1.81, 4.58], [8.29, 4.97, 4.24], [8.83, 8.21, 0.15]], "H": [[8.77, 10.43, 1.84], [0.54, 8.86, 2.77], [0.57, 7.94, 7.52], [3.01, 8.43, 8.03], [2.1, 5.77, 7.71], [1.18, 1.55, 8.38], [0.32, 9.79, 0.3], [2.18, 7.57, 2.64], [2.73, 8.51, 5.94], [1.1, 7.47, 0.56], [5.45, 4.82, 5.31], [9.6, 10.26, 9.43], [2.27, 0.58, 10.46], [1.46, 0.13, 6.35], [2.41, 10.68, 8.07], [0.67, 6.34, 6.25], [9.2, 1.72, 9.94], [0.96, 10.04, 4.22], [10.44, 0.66, 2.17], [9.06, 6.99, 7.38], [2.79, 9.83, 1.9], [9.43, 3.92, 7.54], [8.89, 2.78, 6.13], [10.71, 3.66, 6.62]], "Si": [[8.62, 4.86, 8.31], [2.31, 2.5, 8.29], [3.59, 9.78, 7.99], [4.19, 5.74, 1.37], [6.34, 2.02, 4.31], [7.0, 4.94, 2.92], [5.86, 0.44, 1.56], [5.35, 1.26, 7.54], [0.76, 6.16, 1.18], [6.7, 5.28, 10.65], [7.77, 2.18, 10.02], [5.21, 8.45, 10.68], [9.2, 4.3, 0.57], [5.61, 7.67, 2.79], [7.32, 10.62, 4.17], [6.33, 10.39, 9.57], [7.98, 7.98, 4.5], [4.15, 3.83, 9.46], [0.1, 7.28, 8.77], [7.92, 9.33, 1.32], [5.57, 2.9, 1.24], [7.7, 5.95, 5.55], [9.87, 4.82, 3.38], [7.92, 7.78, 9.37], [4.32, 5.05, 4.19], [0.72, 4.99, 9.18], [3.04, 4.99, 6.88], [8.69, 6.98, 1.61], [9.42, 1.57, 5.46], [4.45, 10.43, 4.61], [8.38, 10.86, 8.12], [3.19, 1.85, 2.62], [0.78, 3.32, 5.55], [1.33, 6.23, 4.92], [1.63, 3.82, 0.49], [3.74, 0.76, 10.31], [9.22, 9.6, 5.88], [3.6, 2.43, 5.28], [6.2, 9.14, 6.86], [5.82, 4.07, 6.71], [1.38, 0.41, 4.91], [10.86, 2.01, 2.65], [8.01, 2.36, 2.45], [3.27, 8.52, 2.4], [5.72, 6.35, 7.95], [10.33, 9.0, 10.23], [3.94, 7.68, 5.54], [0.11, 7.74, 3.65], [1.98, 4.1, 3.01]]}}, "density": {"method": "It's an input.", "g_per_cm3": 2.45}, "pressure": {"method": "The static pressure at that density, in r²SCAN+rVV10 by our DFT code.", "known_error": "It was within 1.5 GPa of VASP's in 19 films. It depends on the quench, and isn't a prediction of a deposited film's stress.", "gpa": -0.6}, "thermal_conductivity": {"method": "Calculated by the harmonic theory of Allen and Feldman, in r²SCAN+rVV10 without spin, by our plane-wave PAW DFT code. That relaxed the cell's atoms again at its volume, to 0.003 eV/Å, and found its force constants by perturbation theory, at 500 eV and the k-point (¼, ¼, ¼). They were interpolated to 4×4×4 wavevectors, with the long-ranged forces of the Born charges. A mode's diffusivity sums its couplings to the others by the heat flux, and we gave that sum's delta function a Gaussian's standard deviation of 1.8 meV, which is four spacings of the lower half of the modes. The modes have Bose–Einstein statistics, and the structure is frozen at every temperature. Anharmonicity, the long free paths of sound waves, any electrons' heat and a film's interfaces are left out.", "known_error": "It failed its check, and can read far too low. For 17 films of silicon nitride, silicon and carbon at room temperature, it gave a median 0.7 of the measured value, and 0.4 to 1.0 for eight in ten. It told them apart no better than one constant does. Hydrogenated silicon came out at a third of the measured value, and a bulk diamond-like carbon at under a tenth. Three carbon films read 0.8 to 1.5 at room temperature, and 0.4 to 0.9 at 100 K.", "cautions": ["Some of these results are doubtful; see the notes after them."], "at_300_k_w_per_m_k": 0.977, "along_x_y_and_z_at_300_k_w_per_m_k": [0.916, 0.966, 1.05], "by_temperature_w_per_m_k": {"100 K": 0.388, "150 K": 0.608, "200 K": 0.77, "250 K": 0.889, "300 K": 0.977, "400 K": 1.09, "500 K": 1.16, "600 K": 1.2}, "notes_on_the_results": {"cautions": ["In this cell, halving or doubling the Gaussian changes the value at 100 K by 15%."]}}, "dielectric_response": {"method": "Perturbation theory in r²SCAN+rVV10 by our DFT code, on a shifted 2×2×2 mesh, with the ions' part from the harmonic modes at Γ. One soft mode can dominate that part in a cell.", "known_error": "These weren't checked against measurements, and defect levels in a quenched cell's gap can inflate them. In 16 cells the electronic constant was a median 7% above that of a method in VASP, and the static one 11%.", "electronic_dielectric_constant": 7.04, "static_dielectric_constant": 12.1, "mean_born_charges_e": {"C": -2.62, "H": -0.56, "Si": 2.46}}, "run_times": ["r²SCAN+rVV10 relaxation, perturbation theory with a field and Allen–Feldman sums in our DFT code (114 atoms): 577 s on 16 vCPUs (AMD EPYC)."]}